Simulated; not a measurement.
{"formula": "Ba3Sr", "space_group": "P4/mmm", "property": "orbital make-up of the electronic states", "method": {"name": "r²SCAN, with Löwdin's projections of the states", "program": "our DFT code", "known_error": "In our tests on 61 crystals, our DFT code and VASP agreed within 0.05 eV on a centre and 1 point on a share nine times in ten, but another choice of orbitals often changes a share by 10 to 60% of itself, and typically moves a centre by 0.1 eV, or by 0.3 for an early metal's d and 0.7 for a metal's p."}, "notes": ["Our DFT code projects the states on free atoms' orbitals, made orthogonal by Löwdin's method, and our own script averages over energy, so counts and shares are approximate."], "caution": "The crystal's structure or ground state is in some doubt; see the notes after the results.", "values": {"filled_shells": null, "shares_at_the_fermi_level_percent": null}, "structure": {"cell": {"a": 5.031, "c": 10.264}, "sites": [["Ba", "1a", 0, 0, 0], ["Ba", "2h", 0.5, 0.5, 0.2594], ["Sr", "1b", 0, 0, 0.5]], "relaxed_in": "r²SCAN", "starting_structure": "a calculated one from the Alexandria database"}, "ground_state": {"method": "r²SCAN", "program": "our DFT code", "energy_above_hull_meV_per_atom": 0, "magnetic_order": "ferromagnetic"}, "notes_on_the_results": {"notes": ["A run for this analysis departs from the ground state's: the energy differs by over 25 meV per atom and a moment differs by 0.16 μB. So one of the two isn't converged, or they are in different states. For that reason its figures, which follow, don't count as the crystal's values. Filled states per atom, of the shells that this analysis covers, with their centre, and in brackets their mean energies around the 10% and the 90% mark: Ba 5p, 6.0 electrons at −14.73 eV (−14.88 to −14.63). Energies are from the Fermi level, and states are counted down to −17 eV. A shell may have gaps between its marks, and a little weight in a distant band can pull either one far out.", "A run for this analysis departs from the ground state's: the energy differs by over 25 meV per atom and a moment differs by 0.16 μB. So one of the two isn't converged, or they are in different states. For that reason its figures, which follow, don't count as the crystal's values. States at the Fermi level, per eV and per atom of each element: Ba 5d 0.638 and Sr 4d 0.536. So the states there are 69% Ba 5d, 19% Sr 4d and 12% in other orbitals. The d shells of Ba and Sr are wide enough to take in part of their neighbours' states, so their shares can be too high. All the states, of both spins, per eV and atom: 0.694 at the Fermi level. Below it they average 1.555 over 0.3 eV and 1.066 over 1.5 eV, and above it 1.372 and 2.110. Averaged over about 0.1 eV, the curve that gives those means has 1.215 at its own Fermi level, so the figures at the Fermi level depend much on how the states are smeared and sampled. Within 1.5 eV of the Fermi level, and averaged over about 0.1 eV, that density is highest (2.98) at +0.70 eV. It is lowest (0.52) at the lower end of that range.", "The remaining notes are on the crystal's structure and ground state.", "DFT often gives a metal weak moments that the real one lacks, so this one's may not be real."]}, "run_times": {"this_property": ["Our DFT code, r²SCAN single point with density of states, 4 runs (4 atoms, 1,183-point k-mesh for the density of states, spin-polarised): from 28 s (196 k-points) to 72 s (726 k-points) on 16 vCPUs (AMD EPYC), summing to 3.2 min.", "Of these, the runs added for the analysis of the shells (methods run: r²SCAN) used 24 vCPU-minutes.", "Of these, the runs added for the analysis of the Fermi level (methods run: r²SCAN) used 27 vCPU-minutes.", "A calculation may also rest on runs that weren't added for it."]}}